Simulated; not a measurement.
{"formula": "Hf2ZnB2", "space_group": "Cmmm", "property": "optical response and colour of a metal", "method": {"name": "r²SCAN", "program": "dft", "known_error": "In our tests on 21 metals, its reflectance near 633 nm missed the measured one by 4 percentage points in the median, but by 19 to 28 in copper, TiN and AuAl₂, and in an earlier test by 38 in VN."}, "notes": ["The spectrum is that of independent particles, without local fields or spin–orbit coupling. The free electrons' damping isn't calculated, but taken as 0.1 eV. The transitions between bands are smeared by 0.1 eV, and their lifetimes, which would smooth peaks and dips, are left out.", "A reflectance is a flat surface's at normal incidence, and the colour is that of its mirror reflection in daylight. They and ε are means over polarisations. The film is free-standing and has that mean ε, and the sunlight is AM1.5G. The sphere is far smaller than the wavelength, and a value for a range is a mean over photon energy.", "The lowest plasmon is taken as the first energy at which ε₁ rises through zero with an ε₂ under 2, or under 5 if that zero is sharp. The strongest peak of energy loss can lie far higher. Over 8 eV ε₁ often grazes zero, so the plasmon can be many eV wide, and another zero could have counted. Its energy hasn't been tested against measurement."], "values": {"unscreened_plasma_energy_of_free_electrons_eV": 4.04, "least_unscreened_plasma_energy_over_polarisations_eV": 3.7, "polarisation_of_plasmon_and_onset": "along a", "lowest_plasmon_eV": 20.14, "interband_onset_eV": null, "reflectance_percent": {"450 nm": 45, "550 nm": 45, "633 nm": 44, "650 nm": 44}, "permittivity_at_633_nm": {"ε1": 7.1, "ε2": 15}, "interband_ε2": {"0.5 eV": 20, "0.75 eV": 17, "1 eV": 16, "1.25 eV": 17, "1.5 eV": 18, "2 eV": 15, "3 eV": 14, "5 eV": 9.8}, "colour_CIELAB": {"L*": 73, "a*": -1, "b*": 0, "C*": 1}, "sunlight_absorbed_by_an_opaque_piece_percent": 51, "daylight_through_a_10_nm_film_percent": 27, "width_of_hyperbolic_range_eV": 0.0, "absorption_of_a_small_sphere_in_water_um2_per_um3": {"400 to 700 nm": 12, "700 to 1350 nm": 5.7}, "mean_interband_ε2_from_800_to_2500_nm": 17}, "structure": {"cell": {"a": 3.144, "b": 12.065, "c": 3.426}, "sites": [["Hf", "4i", 0, 0.1387, 0], ["Zn", "2c", 0.5, 0, 0.5], ["B", "4j", 0, 0.2845, 0.5]], "relaxed_in": "r²SCAN", "starting_structure": "a calculated one from the Open Quantum Materials Database"}, "ground_state": {"method": "r²SCAN", "program": "dft", "energy_above_hull_meV_per_atom": 0, "magnetic_order": "none"}, "notes_on_the_results": {"notes": ["The free electrons' plasma energy is 4.04 eV (4.3 along a, 3.7 along b and 4.1 along c). The plasmon is given for light polarised along a, where the crystal conducts best. That polarisation's ε₁ first rises through zero at 0.99 eV, but with an ε₂ of 13 that is too damped to count as a plasmon. The lowest zero that is sharp, or has little loss, is the plasmon at 20.14 eV.", "Up to 8 eV, the mean ε₂ of the transitions between bands has a local peak of 18 at 1.5 eV. For light polarised along a, the ε₂ of the transitions between bands is already over 1 at 0.3 eV, the lowest energy that is looked at, so no onset is given. A clear window, in which it stays under 1 just above the plasmon, is looked for only where the plasmon lies under 5 eV.", "At 633 nm, depending on the polarisation, it reflects 44% along a, 45% along b and 43% along c, a contrast of 2 points.", "The absorption of a small sphere of it in water has no strong, clear peak between 0.5 and 5 eV, but rises to 46 μm² per μm³ by 5 eV. The sphere's plasmon needs ε₁ near −3.5 and a small ε₂.", "From 5.98 eV to 7.48 eV, ε₁ is negative for one polarisation and positive for another, and that is the widest of several such stretches. But to count as hyperbolic it has to be larger in size than ε₂ in both, and no such range is 0.05 eV wide. Within that stretch it comes nearest at 6.20 eV, where ε is 1.3 + 6.5i along a, −0.50 + 11i along b and −2.0 + 9.6i along c."]}, "run_times": {"this_property": ["r²SCAN single point with independent-particle optics (5 atoms, 1,080 k-points, 32 empty bands, k·p interpolation between the k-points): 12 min on 4 vCPUs (AMD EPYC)."]}}